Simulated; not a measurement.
{"film": "amorphous InGaZnO₄", "defect": "one added O", "series": "Added O atoms in amorphous InGaZnO₄, from site to site", "method": "Plane-wave PAW DFT in our DFT code, at the one k-point (¼, ¼, ¼) and at the film's own fixed lattice. r²SCAN found the structures, with the middle of a smooth cutoff at 330 eV in the searches and then at 540 eV. HSE06, DD-PBE0 and HISS are single points at those structures, at 510 eV. DD-PBE0 has 1/ε∞ = 0.276 of exact exchange, by the film's calculated ε∞, and HISS is a double range-separated hybrid. An even number of electrons was relaxed without spin, and then tested for a lower magnetic state in r²SCAN, but in the hybrids only at a peroxide's saddles with a narrow gap. \"HSE06, relaxed\" is no single point, but has each structure converged again in HSE06. At each charge DFT relaxed starting structures about the site. Where a first round of those gave a form of the wanted sort, with an even number of electrons, a learned potential proposed more. The lowest form of that sort was taken, which needn't be the lowest in the cell. Where hops were searched, it then settled, step by step, into any lower minimum that it reaches with its charge kept, either over less than 0.2 eV or, if that minimum is no hop away, by a way no higher than its lowest hop. The film wasn't annealed about it. At −2 the added O is an oxide ion like the rest, and is taken to be the one that is left over when all O are matched to the perfect film's sites by the least movement. At 0 two O are bonded, as a peroxide. The first starts lay within about 3.5 Å of the chosen O, and were followed wherever they relaxed to. The charge −1, which has one hole within 4.2 Å of the added O, was searched from their forms. A single hole counts as trapped if two atoms have at least 0.45 of its spin in r²SCAN, by Hirshfeld's moments. r²SCAN tends to spread a hole, and to distort the film too little about it. It may find none where a hybrid would, and the hybrids' single points may bind one too weakly. That, or a missed form, would make the correlation energy U too low. So a hole was also relaxed in HSE06 directly, with the metals pushed back from one O near the defect, and the spin set there. It began from r²SCAN's lowest minimum, or from the form with no hole, and r²SCAN's starts may include its result. In \"HSE06, relaxed\", levels and comparisons between sites take the lower of the two forms, unless that hole went over 4.2 Å away. Where it's over 0.1 eV the lower, those comparisons leave out the other methods' values that involve this charge, as a film's means always do. They leave out those values in every method where HSE06's hole didn't stay at the defect, and r²SCAN's lies over 0.2 eV above one that spread or went elsewhere. A formation energy has the Fermi level at the same method's conduction edge, counts O from ½O₂ at rest, and has Kumagai and Oba's correction for a charge's images. A level (q/q′) is the Fermi level at which those charges' lowest forms tie. Unless they say otherwise, levels are counted from the same method's conduction edge in the perfect cell, with its atoms at rest, so a positive one is in the band. The valence edge is that cell's highest filled level, and a level under it means that the holes would rather be in the band. Two charges' forms may lie at different places, and what is calculated from both then includes the energy of that move. The edges are from a 2×2×2 mesh through Γ. Electrons that spread over more than a quarter of the atoms are the band's, and give no value. Atoms' charges and spins, lengths and harmonic wavenumbers are r²SCAN's, the last with all but the defect's own atoms held. A free energy adds the ideal gases, those atoms' modes and an O₂'s spin states, less the chosen O's three modes for each O of the film that those atoms include or replace, and no other change in the film's vibrations or edges. To see whether the glass itself had relaxed, each of r²SCAN's forms was undone and relaxed, which can miss a gain. A form one hop away wasn't, and may include one. It's the end of a hop that was recorded, and others may end lower. In, Ga and Zn count as bonded to O, F or N within 2.65, 2.35 and 2.5 Å, and to Cl within 0.35 more. Two anions are bonded within 2.1 Å, or 2.3 with Cl. A metal's count of O leaves out an added O₂. Its bond to O is broken or made if it passes that length by 0.15 Å on both sides. Coordinates are in Å from the middle of the defect's anions, or from the O that has most of a lone hole, as are a form's distances to the chosen site and to other forms. The film's change leaves out any atom that is added or taken out, with its bonds.", "film's_making": "The film is modelled by 8 cubic, periodic and stoichiometric cells of 168 atoms, with no surface and no hydrogen of their own. A learned potential cooled each from a melt, at 10 K/ps from 1,900 to 700 K, at no pressure. r²SCAN relaxed the cells to zero pressure, though a cube keeps a shear stress of about 1 GPa, and aged them: it put a vacancy (neutral, and +2) or a proton at each O, or a hydride beside each metal atom, relaxed, undid that and relaxed again, and kept any form that was over 0.04 eV lower with no O–O or metal–metal bond. A wider search can still find lower ones. A sputtered or ALD film isn't made so, and its structure may differ.", "known_errors": "At 30 sites of ten such defects in three compositions, r²SCAN's search was repeated with up to twice the starts and other random shakes. Of their 55 forms, 51 kept their energy within 0.05 eV. The other four differed by 0.3 to 0.5 eV (20 to 35% of r²SCAN's mean gap), two each way, so a search can miss a lower form. In cells four times as large, relaxed again in r²SCAN at the lower cutoff and with no new search, 55 formation energies moved by 0.13 eV, and 39 levels by 0.12 (root mean squares; both about 9% of that gap). Those of charged added O, of two holes and of two trapped electrons moved by up to 0.5. At the same structures, 16 r²SCAN levels differed in VASP by 0.04 eV, and 47 formation energies by 0.08 (root mean squares; 3 and 6% of that gap). From each method's conduction edge, 27 two-electron levels of added O, and of N, F or Cl in an O's place, lay on average 0.60 eV higher in r²SCAN than in the RPA with G₀W₀'s edge, and 0.42 higher in HSE06 (20 and 14% of G₀W₀'s gap). DD-PBE0's and HISS's differed from the RPA's by 2 and 4% of it (root mean squares).", "lab_check": "No energy or level of this defect in an amorphous film was compared with a measurement, so those and their trends with composition are unchecked. We found no sound measured energy of a peroxide of In, Ga or Zn. In crystals, the enthalpies of making Li₂O₂, SrO₂ and BaO₂ from their metals' oxides and O₂ were compared with measured ones, at 298 K and with r²SCAN's harmonic modes. HSE06's were too high by 0.29 eV for each added O (a root mean square; 49% of their size), which misses our bar of 0.2 eV, DD-PBE0's by 49%, HISS's by 41% and r²SCAN's by 27%. HSE06's changes between metals were off by 17% of the measured changes, within our bar of 50%. HSE06's gap of amorphous InGaZnO₄ is 21% under measured ones, and DD-PBE0's and HISS's are 8 to 9% over.", "cell": {"atoms": "In24 Ga24 Zn24 O96", "side_Å": 12.93, "film's_density_g/cm³": 5.84}, "site": "cell 1, site 81, an O that was chosen at random, apart from its cell's others", "cell's_gap_eV": {"r²SCAN": 1.29, "HSE06": 2.4, "DD-PBE0": 3.35, "HISS": 3.29, "HSE06, relaxed": 2.44}, "calculated_static_permittivity_in_the_correction": 13.1, "charges": [{"charge": "0", "starting_structures": "51", "it_is": "a peroxide ion", "bonds": ["O–O at 1.472 Å"], "its_anions": [{"atom": "O", "its_metals_(and_how_many_O_each_has)": "In at 2.15 Å (6 O), Ga at 2.20 Å (5 O), In at 2.30 Å (6 O)", "Bader_charge_e": -0.74}, {"atom": "O", "its_metals_(and_how_many_O_each_has)": "Ga at 1.95 Å (5 O), Zn at 2.13 Å (4 O)", "Bader_charge_e": -0.7}], "from_the_chosen_site_Å": 2.62, "film's_change": {"furthest_move": "Zn by 0.35 Å", "bonds_broken": "1 Ga–O"}, "atoms_within_3.5_Å_xyz": "O -0.31 0.41 -0.53; O 0.31 -0.41 0.53; Ga 0.13 -2.17 -0.30; In 0.91 2.32 -0.12; In -2.18 1.26 0.10; Zn -0.02 0.17 2.55; O -0.38 1.88 1.70; Ga 0.75 0.15 -2.44; O 1.23 -1.52 -1.73; O -1.71 -2.20 0.15; O 1.62 1.72 -2.00; O -0.96 0.70 -3.05; O 1.15 -2.81 1.21; O -1.18 3.01 -0.87; O -0.98 -1.47 2.88; Zn 2.49 -1.50 1.73; Ga -2.41 -1.70 1.80; O 2.75 1.89 0.95", "its_own_atoms'_wavenumbers_cm⁻¹": [899, 530, 462, 333, 286, 251], "formation_energy_eV": {"r²SCAN": 0.74, "HSE06": 0.9, "DD-PBE0": 0.88, "HISS": 0.77, "HSE06, relaxed": 0.89}, "to_add_for_a_free_energy_eV": {"against": "0.2 bar of O₂"}}, {"charge": "−1", "starting_structures": "9, of which 3 trapped their charge on other atoms", "its_anions": [{"atom": "O", "its_metals_(and_how_many_O_each_has)": "Ga at 1.96 Å (5 O), Zn at 1.97 Å (4 O), Zn at 2.11 Å (5 O), In at 2.13 Å (6 O)", "Bader_charge_e": -1.16, "spin": 0.24}], "atoms_with_at_least_0.1_of_the_hole's_spin": [{"atom": "O", "its_metals_(and_how_many_O_each_has)": "Zn at 1.91 Å (4 O), Zn at 1.95 Å (5 O), Ga at 1.95 Å (5 O)", "Bader_charge_e": -1.05, "spin": 0.43, "is_the_defect's_own_atom": false}, {"atom": "O", "its_metals_(and_how_many_O_each_has)": "Ga at 1.96 Å (5 O), Zn at 1.97 Å (4 O), Zn at 2.11 Å (5 O), In at 2.13 Å (6 O)", "Bader_charge_e": -1.16, "spin": 0.24, "from_the_first_Å": 2.34, "is_the_defect's_own_atom": true}], "from_the_chosen_site_Å": 5.09, "film's_change": {"furthest_move": "O by 1.20 Å", "move_over_0.5_Å": "4 O and 1 In", "bonds_broken": "2 In–O", "bonds_made": "2 In–O, 1 Ga–O and 1 Zn–O"}, "atoms_within_3.5_Å_xyz": "O 0.00 0.00 0.00; Ga -0.48 -1.90 0.12; Zn 1.73 0.29 0.90; Zn -1.83 0.90 0.55; In 0.09 1.03 -1.87; O -2.15 -0.91 -0.09; O 1.86 1.93 -0.23; O 0.89 -2.17 1.40; O -0.89 2.53 -0.60; O 0.13 -2.34 -1.61; O -1.41 0.87 2.39; O 1.77 -0.10 -2.39; Ga 0.61 3.15 0.35; O 1.65 -0.05 2.87", "formation_energy_eV": {"r²SCAN": 0.46, "HSE06": 0.94, "DD-PBE0": 0.59, "HISS": 0.85, "HSE06, relaxed": 0.85}, "of_which_the_images'_correction_in_r²SCAN_eV": 0.11, "the_hole_as_it_relaxed_in_HSE06_directly,_with_that_method's_lengths_and_spins": {"its_anions": [{"atom": "O", "its_metals_(and_how_many_O_each_has)": "Ga at 1.95 Å (5 O), Zn at 2.01 Å (4 O), In at 2.11 Å (6 O), Zn at 2.17 Å (5 O)", "spin": 0.26}], "atoms_with_at_least_0.1_of_the_hole's_spin": [{"atom": "O", "its_metals_(and_how_many_O_each_has)": "Zn at 1.96 Å (4 O), Ga at 1.97 Å (5 O), Zn at 1.99 Å (5 O)", "spin": 0.6, "is_the_defect's_own_atom": false}, {"atom": "O", "its_metals_(and_how_many_O_each_has)": "Ga at 1.95 Å (5 O), Zn at 2.01 Å (4 O), In at 2.11 Å (6 O), Zn at 2.17 Å (5 O)", "spin": 0.26, "from_the_first_Å": 2.25, "is_the_defect's_own_atom": true}], "from_the_chosen_site_Å": 5.07, "from_the_other_charges'_forms_Å": {"0": 2.7, "−2": 0.1}, "film's_change": {"furthest_move": "O by 1.15 Å", "move_over_0.5_Å": "4 O and 1 In", "bonds_broken": "2 In–O", "bonds_made": "2 In–O, 1 Ga–O and 1 Zn–O"}, "formation_energy_eV": {"HSE06, relaxed": 0.85}}}, {"charge": "−2", "starting_structures": "48", "it_is": "an oxide ion", "its_anions": [{"atom": "O", "its_metals_(and_how_many_O_each_has)": "Zn at 1.93 Å (4 O), Ga at 1.95 Å (5 O), In at 2.10 Å (6 O), Zn at 2.10 Å (5 O)", "Bader_charge_e": -1.3}], "from_the_chosen_site_Å": 5.08, "film's_change": {"furthest_move": "O by 1.37 Å", "move_over_0.5_Å": "5 O and 1 In", "bonds_broken": "2 In–O", "bonds_made": "2 In–O, 1 Ga–O and 1 Zn–O"}, "atoms_within_3.5_Å_xyz": "O 0.00 0.00 0.00; Zn 1.69 0.29 0.88; Ga -0.50 -1.87 0.15; In 0.09 1.04 -1.82; Zn -1.90 0.70 0.55; O -2.28 -1.18 0.04; O 0.90 -2.14 1.42; O 1.88 1.97 -0.25; O -0.87 2.60 -0.64; O 0.12 -2.36 -1.59; O -1.44 0.84 2.38; O 1.74 -0.10 -2.43; Ga 0.62 3.17 0.34; O 1.65 -0.03 2.88", "its_own_atoms'_wavenumbers_cm⁻¹": [576, 514, 374], "formation_energy_eV": {"r²SCAN": -0.48, "HSE06": -0.52, "DD-PBE0": -1.3, "HISS": -1.11, "HSE06, relaxed": -0.59}, "of_which_the_images'_correction_in_r²SCAN_eV": 0.43, "to_add_for_a_free_energy_eV": {"against": "0.2 bar of O₂"}}], "between_the_charges'_forms_in_r²SCAN_Å": {"0 and −1": 2.7, "0 and −2": 2.7, "−1 and −2": 0.0}, "levels_from_the_conduction_edge_eV": {"(0/−2)": {"r²SCAN": -0.61, "HSE06": -0.71, "DD-PBE0": -1.09, "HISS": -0.94, "HSE06, relaxed": -0.74}, "(0/−1)": {"r²SCAN": -0.28, "HSE06": 0.03, "DD-PBE0": -0.29, "HISS": 0.08, "HSE06, relaxed": -0.04}, "(−1/−2)": {"r²SCAN": -0.95, "HSE06": -1.46, "DD-PBE0": -1.89, "HISS": -1.96, "HSE06, relaxed": -1.44}}, "those_levels_over_the_valence_edge_eV": {"(0/−2)": {"r²SCAN": 0.68, "HSE06": 1.69, "DD-PBE0": 2.26, "HISS": 2.35, "HSE06, relaxed": 1.7}, "(0/−1)": {"r²SCAN": 1.01, "HSE06": 2.44, "DD-PBE0": 3.06, "HISS": 3.37, "HSE06, relaxed": 2.4}, "(−1/−2)": {"r²SCAN": 0.34, "HSE06": 0.95, "DD-PBE0": 1.46, "HISS": 1.33, "HSE06, relaxed": 1.01}}, "correlation_energy_U,_the_second_electron's_level_less_the_first's_eV": {"r²SCAN": -0.67, "HSE06": -1.49, "DD-PBE0": -1.59, "HISS": -2.04, "HSE06, relaxed": -1.39}, "stablest_of_these_charges_at_the_conduction_edge,_before_any_hop": {"r²SCAN": "−2", "HSE06": "−2", "DD-PBE0": "−2", "HISS": "−2", "HSE06, relaxed": "−2"}, "those_methods_agree_on_it": true, "repeats": [{"method": "Exact exchange with RPA correlation in our DFT code, on r²SCAN's orbitals, with a screening cutoff of 200 eV and at the same k-point and structures. The program warns of so coarse a mesh, but in one InGaZnO₄ cell a 2×2×2 one moved a level and two barriers of vacancies or H by under 0.01 eV (about 1% of a barrier). The gap and the edge are G₀W₀'s, on r²SCAN, with a 2×2×2 mesh and a screening cutoff of 100 eV, and the images' correction is r²SCAN's.", "cell's_gap_eV": 2.89, "level_(0/−2)_from_the_conduction_edge_eV": -1.2}], "notes": ["At charge −1, the film doesn't go back once the defect is undone, but in r²SCAN stays 0.27 eV over where it began.", "At charge −2, the film doesn't go back once the defect is undone, but in r²SCAN stays 0.27 eV over where it began."], "note_on_the_runs": "A run of rough relaxations has up to four, with the time of all and the steps of the longest.", "run_times": ["rough r²SCAN relaxations of a search, in our DFT code, 42 runs (168 to 169 atoms): 51 to 1,930 s each on 4 vCPUs (AMD EPYC, Intel Xeon).", "relaxations with a learned potential, and not DFT, 2 runs (169 atoms): 7 to 8 s each on one shared H100.", "r²SCAN relaxation and single point, in our DFT code, 6 runs (168 to 169 atoms): 214 to 1,178 s each on 8 vCPUs (AMD EPYC, Intel Xeon).", "single points in HSE06, DD-PBE0, HISS, with the search for lower states, in our DFT code, 3 runs (169 atoms): 40 to 143 s each on one H100.", "HSE06 relaxation and single point, in our DFT code, 4 runs (169 atoms): 23 to 56 s each on one H100.", "r²SCAN force constants by finite differences, in our DFT code, 3 runs (168 to 169 atoms): 178 to 780 s each on 8 vCPUs (AMD EPYC, Intel Xeon).", "the molecule O₂ in each method, in our DFT code (2 atoms): 231 s on 8 vCPUs (AMD EPYC).", "single point with r²SCAN, then GW, in our DFT code (168 atoms): 36 s on one H200.", "single point with r²SCAN, then the RPA, in our DFT code, 2 runs (169 atoms): 93 to 106 s each on one H100.", "single points in HSE06, DD-PBE0, HISS, with the search for lower states, in our DFT code (168 atoms): 60 s on one H200.", "HSE06 relaxation and single point, in our DFT code (168 atoms): 20 s on one H200.", "single points in r²SCAN, HSE06, DD-PBE0, HISS, with the search for lower states, in our DFT code (168 atoms): 117 s on one H200.", "single points in HSE06, with the search for lower states, in our DFT code (168 atoms): 53 s on one H200."]}